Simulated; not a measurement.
{"formula": "SiP2O7", "space_group": "P6_3/m", "property": "elastic stiffness", "method": {"name": "r²SCAN, from the stresses under strains of about 1% with the atoms relaxed, at 0 K", "program": "dft", "known_error": "In our tests of r²SCAN on semiconductors and insulators without moments, the bulk modulus was typically 6% from the measured one (167 crystals), and the shear modulus 4%, mostly too high (57)."}, "notes": ["The constants are the independent ones, in Voigt's notation, with x along a and y in the plane of a and b.", "The first three moduli are a polycrystal's, as Hill's means of Reuss's and Voigt's bounds, and they give the sound speeds and the Debye temperature. The hydrostatic bulk modulus is a single crystal's, in the limit of zero pressure. The minimum conductivity is Cahill's estimate of what vibrations alone would carry in the same solid fully disordered, at high temperature, and isn't the crystal's.", "An elastically stable crystal can still have unstable vibrations.", "The remaining notes are on the crystal's structure and ground state.", "A real form can lie above another if it is made at high pressure or temperature. DFT can also misrank two forms, as r²SCAN puts rutile above anatase, and hcp Co above bcc.", "The gap in r²SCAN is typically 20 to 30% too narrow, by our tests."], "structure": {"cell": {"a": 4.72, "c": 12.032}, "sites": [["Si", "2b", 0, 0, 0], ["P", "4f", "1/3", "2/3", 0.12], ["O", "2c", "1/3", "2/3", 0.25], ["O", "12i", 0.064, 0.3298, 0.086]], "relaxed_in": "r²SCAN", "starting_structure": "a calculated one from the Open Quantum Materials Database"}, "values": {"bulk_modulus_GPa": 94.6, "shear_modulus_GPa": 74.3, "young_modulus_GPa": 177, "poisson_ratio": 0.19, "elastically_stable": true, "elastic_constants_GPa": {"C11": 182, "C12": -5.5, "C13": 53.9, "C33": 371, "C44": 48.4}, "density_g_per_cm3": 2.89, "hydrostatic_bulk_modulus_GPa": 84.9, "bulk_modulus_bounds_GPa": [84.9, 104], "shear_modulus_bounds_GPa": [68.3, 80.2], "universal_anisotropy_index": 1.1, "bulk_over_shear_modulus": 1.27, "young_moduli_along_x_y_z_GPa": [173, 173, 338], "linear_compressibilities_along_x_y_z_per_TPa": [5.32, 5.32, 1.15], "longitudinal_sound_speed_km_per_s": 8.18, "transverse_sound_speed_km_per_s": 5.07, "mean_sound_speed_km_per_s": 5.59, "debye_temperature_K": 735, "minimum_lattice_thermal_conductivity_W_per_m_K": 2.0}, "measured": ["Measured on SiP2O7 (AIII, monoclinic, P21/c): density 3.046 g/cm³ (single crystal, X-ray density, X-ray diffraction)."], "ground_state": {"method": "r²SCAN", "program": "dft", "energy_above_hull_meV_per_atom": 6, "magnetic_order": "none"}, "notes_on_the_results": {"notes": ["The remaining notes are on the crystal's structure and ground state.", "The crystal lies 6 meV per atom above another structure of this formula, a measured one (COD 8103663) in space group P2_1/c."]}, "run_times": {"this_property": ["r²SCAN relaxation in a fixed cell for the elastic constants, 3 runs (20 atoms, 108 k-points): from 10 s (4 steps) to 19 s (5 steps) on 16 vCPUs (AMD EPYC), summing to 48 s.", "r²SCAN relaxation in a fixed cell for the elastic constants, 2 runs (20 atoms, 108 k-points): 10 s (4 steps) and 15 s (3 steps) on 4 vCPUs (Intel Xeon).", "Together these used 14 vCPU-minutes."]}}